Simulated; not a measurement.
{"formula": "MgPd12Al3", "space_group": "P4/mmm", "property": "plasma frequency and Fermi velocity", "method": {"name": "r²SCAN", "program": "The DFT code and BoltzTraP2 26.3.1", "known_error": "In our tests on 28 metals, its plasma frequencies missed the measured ones by 13% in the median and were mostly too high, most of all in the magnets Fe and FeSn, at 1.7 and 2.6 times the measured."}, "notes": ["BoltzTraP2 interpolated the bands from 10584 irreducible k-points. The sums over the Fermi surface are at 300 K, without spin–orbit coupling. The plasma frequency is Drude's, unscreened. All electrons are taken to have one mean free path λ, which isn't calculated. Correlations that make electrons heavier are left out."], "structure": {"cell": {"a": 3.897, "c": 15.465}, "sites": [["Mg", "1a", 0, 0, 0], ["Pd", "1c", 0.5, 0.5, 0], ["Pd", "1d", 0.5, 0.5, 0.5], ["Pd", "2h", 0.5, 0.5, 0.2529], ["Pd", "4i", 0, 0.5, 0.1302], ["Pd", "4i", 0, 0.5, 0.3762], ["Al", "1b", 0, 0, 0.5], ["Al", "2g", 0, 0, 0.2515]], "relaxed_in": "r²SCAN", "starting_structure": "a calculated one from the Alexandria database"}, "values": {"plasma_frequency_eV": 4.75, "rms_fermi_velocity_1e5_m_per_s": 4.03, "resistivity_times_mean_free_path_1e-16_ohm_m2": 10.4, "lowest_plasma_frequency_eV": 4.13, "highest_plasma_frequency_eV": 5.03, "resistivity_times_mean_free_path_along_best_axis_1e-16_ohm_m2": 9.53, "resistivity_times_mean_free_path_along_worst_axis_1e-16_ohm_m2": 12.9}, "ground_state": {"method": "r²SCAN", "program": "dft", "energy_above_hull_meV_per_atom": 40, "magnetic_order": "none"}, "notes_on_the_results": {"notes": ["The plasma frequency is 5.03 eV in the ab plane and 4.13 along c, with a root mean square of 4.75. On their own k-mesh, these sums have 0.78 states per eV and atom at the Fermi level.", "The resistivity times λ is 9.53 × 10⁻¹⁶ Ω m² in the ab plane and 12.9 along c, with a harmonic mean of 10.4."]}, "run_times": {"this_property": ["r²SCAN single point with band energies, 37 runs (16 atoms, 196 k-points): from 7 s (bands at 44 k-points) to 66 s (bands at 623 k-points) on 16 vCPUs, summing to 17 min.", "BoltzTraP2, band interpolation and Boltzmann transport, 5 runs (16 atoms): from 6 s (14 bands, 44 irreducible k-points) to 20 s (14 bands, 1,467 irreducible k-points) on 4 vCPUs (Intel Xeon), summing to 47 s.", "BoltzTraP2, band interpolation and Boltzmann transport, 2 runs (16 atoms, 14 bands): 82 s (3,876 irreducible k-points) and 11 min (10,584 irreducible k-points) on 32 vCPUs (AMD EPYC).", "Together these used 11 vCPU-hours."]}}